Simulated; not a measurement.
{"formula": "Hf2ZrC3", "space_group": "Pnma", "property": "band gap", "method": {"name": "HSE06, without phonons or spin–orbit coupling", "program": "dft", "known_error": "In our tests HSE06 closed several narrow gaps, of up to 0.3 eV, and an optical one of 0.75 eV. A zero can also be false where the real crystal has a lower symmetry."}, "structure": {"cell": {"a": 6.596, "b": 4.665, "c": 9.894}, "sites": [["Hf", "4c", 0.1246, 0.25, 0.0834], ["Hf", "4c", 0.125, 0.25, 0.7499], ["Zr", "4c", 0.1254, 0.25, 0.4168], ["C", "4c", 0.3732, 0.25, 0.9158], ["C", "4c", 0.375, 0.25, 0.2498], ["C", "4c", 0.3768, 0.25, 0.5844]], "relaxed_in": "r²SCAN", "starting_structure": "a calculated one from the Alexandria database"}, "values": {"band_gap_eV": 0.0}, "ground_state": {"method": "r²SCAN", "program": "dft", "energy_above_hull_meV_per_atom": 4, "band_gap_eV": 0.0, "band_gap_with_spin_orbit_eV": 0.0, "magnetic_order": "none"}, "run_times": {"this_property": ["HSE06 single point with band energies (24 atoms, 64 k-points, bands at 5 k-points): 96 s on 16 vCPUs (AMD EPYC)."]}}